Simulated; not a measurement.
{"formula": "Ca3PuTe4", "space_group": "P4/mmm", "property": "electric field gradients and quadrupole couplings", "method": {"name": "r²SCAN+rVV10", "program": "dft", "known_error": "In our tests on 74 crystals, none a known magnet or with a U, 83 quadrupole couplings lay typically 10% from the measured ones, but small ones can be far off, and in four salts with nearly degenerate d orbitals Fe's Mössbauer splittings were mostly 1.6 to 3 times too large."}, "notes": ["The gradients are for atoms at rest. Vzz is the tensor's principal value of largest size. A coupling is the size of eQVzz/h, for the isotope's tabulated quadrupole moment Q (Stone, IAEA, INDC(NDS)-0833, 2021). A site's number counts its element's sites in the structure's order.", "Spin–orbit coupling is left out, which can move the gradients at and beside Pu and Te. In our tests it moved some heavy elements' by next to nothing, and Bi's in Bi₂Se₃ by over half.", "The gradients are those of the magnetic state, whose order, uneven filling of the orbitals or slight distortion can give a site a gradient or an asymmetry that the structure's symmetry forbids. Where it makes a site's atoms differ, the largest is given. An NQR line leaves out the hyperfine field of that order, which would split it.", "The remaining notes are on the crystal's structure and ground state.", "A partly filled 5f shell has several states in r²SCAN, and a calculation can end in one that is up to 0.1 eV per atom above the lowest, with another gap and another ranking of the magnetic orders. In our tests, r²SCAN's volumes for metals with moments on plutonium ran from 6% too small to 10% too large.", "The ground state's moments on plutonium are the spins alone, without the orbital moments that spin–orbit coupling brings. The real moments on plutonium, and their order, may be quite different, and in many such metals they vanish.", "DFT can miss strong correlation in the 5f bands of plutonium, so the real states at the Fermi level may be quite different.", "r²SCAN+rVV10 can give a metal moments that are too large, or that the real one lacks, and can choose the wrong order."], "caution": "Some of these results are doubtful; see the notes after them.", "values": {"sites": {"Ca1": {"Vzz_1e21_V_per_m2": 0.15, "asymmetry": 0.0, "Vzz_axis": "along c (towards a neighbouring Te)", "isotope": "43Ca", "quadrupole_coupling_size_MHz": 0.15, "highest_NQR_line_MHz": 0.032}, "Ca2": {"Vzz_1e21_V_per_m2": 0.18, "asymmetry": 0.0, "Vzz_axis": "along c (towards a neighbouring Te)", "isotope": "43Ca", "quadrupole_coupling_size_MHz": 0.178, "highest_NQR_line_MHz": 0.038}, "Pu": {"Vzz_1e21_V_per_m2": null}, "Te1": {"Vzz_1e21_V_per_m2": 0.81, "asymmetry": 0.0}, "Te2": {"Vzz_1e21_V_per_m2": 5.48, "asymmetry": 0.0}, "Te3": {"Vzz_1e21_V_per_m2": -0.36, "asymmetry": 0.0}}}, "structure": {"cell": {"a": 4.478, "c": 12.74}, "sites": [["Ca", "1a", 0, 0, 0], ["Ca", "2h", 0.5, 0.5, 0.2492], ["Pu", "1b", 0, 0, 0.5], ["Te", "1c", 0.5, 0.5, 0], ["Te", "1d", 0.5, 0.5, 0.5], ["Te", "2g", 0, 0, 0.2482]], "relaxed_in": "r²SCAN+rVV10", "starting_structure": "a calculated one from the Alexandria database"}, "ground_state": {"method": "r²SCAN+rVV10", "program": "dft", "energy_above_hull_meV_per_atom": 14, "magnetic_order": "antiferromagnetic", "kind_of_order_is_decided_in_this_method": false}, "notes_on_the_results": {"notes": ["In 10²¹ V/m², Vzz comes out as +26.0 (asymmetry 0.00) at Pu. That isn't given as a value, since the f shell may be partly filled, and this calculation can't be relied on for which of its orbitals are filled.", "At Te1, Te2 and Te3, a coarser mesh of k-points may change the gradient by up to a quarter, or by 0.04 × 10²¹ V/m² where it is small.", "The remaining notes are on the crystal's structure and ground state.", "The magnetic order is undecided, since the lowest states are too close to rank with confidence.", "Spin–orbit coupling takes the ground state's density of states at the Fermi level from 0.20 to 0.85 per eV per atom. So large a change may come from a sharp peak, and is then unreliable."]}, "run_times": {"this_property": ["r²SCAN+rVV10 single point with electric field gradients, 2 runs (16 atoms, spin-polarised): 86 s (196 k-points) and 1.7 min (392 k-points) on 16 vCPUs (Intel Xeon)."]}}